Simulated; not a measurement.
{"material": "amorphous SiO₂/largely crystalline HfO₂ with an oxide layer of 50% Ba and 50% Ga", "family": "dipole layers between amorphous silica and largely crystalline hafnia", "design": {"dopant": "Ga", "codopant": "Ba", "share": 50}, "added_cations_1e14_per_cm2": {"Ba": 3.63, "Ga": 3.63}, "method": "Learned potentials made this structure. NEP89 quenched the two films, and PET-MAD relaxed them, and then, with every mass set to 25 u, melted the middle of the stack at 5000 K, held it at 3200 K for 4.5 ps, cooled it to 1400 K in 9 ps and then to 100 K, and relaxed it. r²SCAN at 500 eV (PAW, Γ point, dipole correction) then relaxed it for up to 12 steps, towards 0.12 eV/Å. Atoms tagged 0 stayed where the potentials put them, and those tagged 2 moved as one body. The undoped stacks' and crystalline oxides' values were calculated beforehand in the DFT code, with the same PAW files. A threshold shift is the vacuum step of a blank, which is the same stack with a layer of HfO₂, less this stack's.", "check_against_measurements": "This method missed its check: for six elements, differences between mean shifts were 0.32 V off, where 0.25 was allowed and predicting no change gives 0.44. That supports a large change's direction, and not its size. The other quantities are unchecked. No measured shift was compared for Ba. No measured shift was compared for Ga.", "limits": "There is no silicon channel, gate metal or fixed charge, and the layer was put at the interface by hand. The potentials have no explicit long-range electrostatics. PET-MAD's energies favour large dipoles more than r²SCAN's do, so it probably exaggerates differences between layers. The slab's free faces can set its gap. The melt's height is fixed by an assumed volume for each oxide, which the added thickness mostly repeats.", "note": "This is one small glass. Its step scatters from glass to glass by 0.6 to 1.2 V, depending on the layer, so only the mean of many is a prediction. A state's shares are as the DFT code divides it among the atoms, and another division would give other shares.", "zero_of_the_shifts": "The blank only adds HfO₂ to HfO₂, which should shift nothing, yet its vacuum step lies 0.26 ± 0.05 V from that of the stack with no layer, for an unknown cause. So the zero of these shifts is unsure by about that much, and those from the blank were mostly more negative than the measured ones.", "threshold_shift_of_all_cells_V": {"mean": -0.695, "standard_error": 0.082, "cells": 128, "mean_from_the_stack_with_no_layer": -0.43}, "r2SCAN": {"vacuum_step_hafnia_less_silica_eV": 0.069, "slab_gap_eV": 3.711, "highest_filled_state_shares": {"Si": 0.0, "O": 0.95, "Hf": 0.05, "Ga": 0.0, "Ba": 0.0}, "lowest_empty_state_shares": {"Si": 0.05, "O": 0.62, "Hf": 0.14, "Ga": 0.12, "Ba": 0.07}, "threshold_shift_V": -1.67, "largest_force_left_eV_per_angstrom": 0.078, "dopants": {"Ba": {"effective_coordination_number": 5.57, "oxygen_bond_angstrom": 2.754, "share_of_its_oxygens_on_Si": 0.41, "share_of_its_oxygens_on_Hf": 0.5}, "Ga": {"effective_coordination_number": 3.93, "oxygen_bond_angstrom": 1.858, "share_of_its_oxygens_on_Si": 0.23, "share_of_its_oxygens_on_Hf": 0.54}}, "Si_O_Si_bridges": 45, "oxygens_on_one_Si": 6, "O_O_bonds": 0}, "structure_from_the_learned_potentials": {"cell_angstrom": [10.5, 10.5, 29.0], "elements": "Si Si Si Si O Si O O O O O O O O Si O Si O O O O Si Si O Si O Si Si O Si O Si O O Si O O Si Si O Si O O O Si O Si O O O O O O O O Si O O O Si O O O O O O Si O O O Si O O O O Hf Hf Hf O O Hf O Hf O Hf O O Hf O O Hf Hf O O Hf Hf O O Hf Hf O O O O Hf O O Hf O Hf O O Hf O O O O O O O Hf O O O O Hf Hf O O O O O Hf Hf O O O O O O O O Hf Hf O O Ga Ba O O Ba O Ga Ba Ga Ga O O O O Ba O", "tags": "101101010100101010011001100100000010100100011100110111110010110101011110122222222111122111122121111111221112212121212212111211212211122212122222111111111111111111", "positions_angstrom": [[6.539, 8.052, 12.227], [0.029, 0.477, 6.143], [3.228, 0.556, 12.34], [1.411, 1.081, 9.787], [0.359, 4.674, 5.504], [6.934, 3.031, 10.928], [9.82, 3.483, 7.526], [6.966, 3.939, 12.273], [0.684, 6.24, 7.714], [7.523, 7.497, 11.003], [0.181, 1.954, 5.492], [3.672, 9.9, 7.796], [10.042, 7.439, 9.942], [10.15, 7.222, 5.515], [4.479, 3.945, 9.413], [7.643, 7.976, 5.593], [10.313, 6.127, 9.061], [6.54, 6.491, 7.391], [8.519, 3.264, 5.223], [5.336, 10.38, 9.915], [0.071, 8.714, 15.863], [5.299, 6.483, 8.403], [2.772, 0.63, 7.194], [3.981, 3.834, 13.364], [8.944, 8.35, 10.764], [7.267, 3.893, 7.446], [9.726, 9.904, 8.664], [2.506, 3.2, 13.387], [4.418, 3.445, 7.895], [9.18, 8.419, 6.02], [9.658, 9.838, 5.344], [4.358, 3.107, 6.324], [4.987, 6.878, 5.312], [2.139, 1.494, 8.422], [1.47, 3.829, 10.536], [1.559, 10.446, 6.352], [7.204, 7.554, 13.602], [0.732, 6.16, 6.084], [6.57, 6.749, 5.803], [5.282, 8.018, 8.903], [3.713, 6.039, 5.975], [9.44, 8.628, 7.639], [3.912, 6.239, 7.579], [5.438, 2.988, 10.277], [4.345, 9.29, 9.194], [2.454, 6.99, 12.317], [8.556, 4.02, 8.4], [9.779, 0.637, 7.588], [4.797, 0.935, 12.255], [4.905, 7.831, 18.862], [2.232, 6.563, 5.582], [0.646, 2.465, 10.156], [5.262, 5.378, 9.562], [9.6, 8.52, 12.179], [8.13, 3.421, 9.863], [6.0, 0.356, 11.322], [7.074, 5.351, 5.152], [8.817, 5.601, 8.723], [7.177, 1.455, 11.24], [9.993, 3.36, 5.915], [0.509, 5.068, 10.111], [2.504, 0.839, 10.936], [3.708, 4.437, 5.627], [0.564, 10.219, 9.555], [3.584, 1.677, 6.235], [1.598, 3.767, 12.138], [7.146, 3.866, 5.821], [2.951, 3.974, 9.926], [3.258, 8.746, 10.284], [8.619, 9.656, 9.823], [3.372, 8.15, 11.826], [5.812, 2.971, 5.591], [9.767, 3.243, 19.29], [0.755, 6.642, 23.795], [7.758, 6.642, 23.788], [4.258, 0.023, 22.317], [6.007, 2.688, 23.418], [7.758, 0.025, 22.319], [6.008, 4.158, 22.025], [9.51, 6.687, 21.832], [9.507, 2.688, 23.424], [7.741, 7.898, 19.221], [7.864, 9.404, 17.653], [6.145, 10.249, 18.097], [0.972, 9.446, 17.519], [6.009, 6.686, 21.832], [9.508, 4.159, 22.034], [10.319, 3.68, 15.525], [1.636, 3.742, 14.615], [5.023, 7.928, 15.856], [9.911, 6.843, 16.441], [7.758, 5.273, 22.314], [7.754, 3.836, 23.845], [9.283, 5.619, 18.053], [0.758, 5.275, 22.32], [7.955, 4.074, 18.464], [4.158, 0.24, 20.222], [2.507, 8.355, 17.038], [0.791, 4.37, 18.436], [2.631, 1.365, 19.526], [0.541, 2.881, 17.104], [6.186, 5.076, 18.275], [2.504, 1.439, 21.835], [2.506, 9.411, 22.034], [9.399, 1.302, 19.678], [2.297, 0.477, 17.805], [4.674, 2.254, 18.634], [0.756, 0.026, 22.32], [6.009, 1.436, 21.834], [6.116, 6.649, 19.727], [2.504, 6.69, 21.836], [7.931, 7.697, 16.389], [4.258, 5.274, 22.316], [2.57, 1.548, 13.45], [4.259, 6.64, 23.79], [0.909, 5.511, 16.728], [9.507, 9.41, 22.028], [4.258, 3.833, 23.843], [10.421, 7.957, 18.4], [6.008, 9.408, 22.028], [5.977, 0.981, 19.641], [7.814, 0.09, 20.22], [7.882, 5.43, 20.215], [0.757, 1.393, 23.795], [7.416, 2.354, 19.252], [9.467, 6.793, 19.759], [2.507, 2.687, 23.42], [0.785, 0.549, 20.093], [7.756, 9.084, 23.845], [0.754, 9.085, 23.846], [5.836, 5.393, 14.799], [0.566, 5.559, 20.111], [4.278, 4.277, 18.596], [2.506, 7.938, 23.422], [4.258, 9.082, 23.844], [0.758, 3.836, 23.848], [4.47, 5.33, 20.208], [7.758, 1.393, 23.794], [3.602, 5.584, 17.316], [4.257, 1.391, 23.789], [2.508, 4.16, 22.031], [9.507, 1.439, 21.838], [6.008, 7.936, 23.418], [9.506, 7.937, 23.418], [2.423, 3.4, 19.147], [7.631, 0.159, 15.956], [6.519, 7.017, 15.263], [9.194, 5.706, 12.47], [9.518, 0.032, 18.043], [9.545, 5.572, 14.928], [9.308, 10.104, 13.98], [8.309, 3.416, 16.62], [4.017, 7.416, 17.373], [4.692, 0.214, 16.004], [7.77, 1.991, 15.545], [5.811, 3.847, 13.844], [4.975, 7.723, 12.047], [6.127, 2.326, 14.813], [6.724, 9.676, 12.17], [9.341, 2.239, 14.512], [3.082, 6.145, 14.652], [3.118, 9.512, 12.79]]}, "structure_after_r2SCAN": {"cell_angstrom": [10.5, 10.5, 29.0], "elements": "Si Si Si Si O Si O O O O O O O O Si O Si O O O O Si Si O Si O Si Si O Si O Si O O Si O O Si Si O Si O O O Si O Si O O O O O O O O Si O O O Si O O O O O O Si O O O Si O O O O Hf Hf Hf O O Hf O Hf O Hf O O Hf O O Hf Hf O O Hf Hf O O Hf Hf O O O O Hf O O Hf O Hf O O Hf O O O O O O O Hf O O O O Hf Hf O O O O O Hf Hf O O O O O O O O Hf Hf O O Ga Ba O O Ba O Ga Ba Ga Ga O O O O Ba O", "tags": "101101010100101010011001100100000010100100011100110111110010110101011110122222222111122111122121111111221112212121212212111211212211122212122222111111111111111111", "positions_angstrom": [[6.506, 8.061, 12.234], [0.029, 0.477, 6.143], [3.226, 0.591, 12.34], [1.402, 1.102, 9.789], [0.359, 4.674, 5.504], [6.932, 3.018, 10.922], [9.82, 3.483, 7.526], [6.958, 3.916, 12.269], [0.684, 6.24, 7.714], [7.487, 7.524, 10.996], [0.181, 1.954, 5.492], [3.672, 9.9, 7.796], [10.015, 7.454, 9.941], [10.15, 7.222, 5.515], [4.484, 3.949, 9.412], [7.643, 7.976, 5.593], [10.309, 6.14, 9.07], [6.54, 6.491, 7.391], [8.519, 3.264, 5.223], [5.309, 10.373, 9.926], [0.159, 8.825, 15.92], [5.299, 6.483, 8.403], [2.772, 0.63, 7.194], [4.002, 3.84, 13.392], [8.913, 8.362, 10.77], [7.267, 3.893, 7.446], [9.726, 9.904, 8.664], [2.518, 3.228, 13.391], [4.418, 3.445, 7.895], [9.18, 8.419, 6.02], [9.658, 9.838, 5.344], [4.358, 3.107, 6.324], [4.987, 6.878, 5.312], [2.139, 1.494, 8.422], [1.478, 3.852, 10.532], [1.559, 10.446, 6.352], [7.161, 7.521, 13.591], [0.732, 6.16, 6.084], [6.57, 6.749, 5.803], [5.274, 8.02, 8.89], [3.713, 6.039, 5.975], [9.44, 8.628, 7.639], [3.912, 6.239, 7.579], [5.441, 2.982, 10.259], [4.328, 9.28, 9.2], [2.422, 7.022, 12.356], [8.556, 4.02, 8.4], [9.779, 0.637, 7.588], [4.783, 0.999, 12.231], [5.049, 7.881, 18.871], [2.232, 6.563, 5.582], [0.644, 2.493, 10.138], [5.272, 5.377, 9.556], [9.544, 8.551, 12.191], [8.128, 3.411, 9.854], [5.976, 0.365, 11.329], [7.074, 5.351, 5.152], [8.817, 5.601, 8.723], [7.172, 1.438, 11.211], [9.993, 3.36, 5.915], [0.52, 5.092, 10.112], [2.486, 0.857, 10.938], [3.708, 4.437, 5.627], [0.555, 10.237, 9.559], [3.584, 1.677, 6.235], [1.636, 3.769, 12.12], [7.146, 3.866, 5.821], [2.952, 3.998, 9.904], [3.226, 8.728, 10.267], [8.606, 9.663, 9.809], [3.348, 8.158, 11.825], [5.812, 2.971, 5.591], [9.94, 3.324, 19.29], [0.925, 6.722, 23.828], [7.928, 6.722, 23.82], [4.428, 0.103, 22.35], [6.177, 2.768, 23.45], [7.927, 0.105, 22.352], [6.177, 4.238, 22.058], [9.68, 6.767, 21.865], [9.676, 2.767, 23.457], [7.896, 7.959, 19.216], [8.001, 9.476, 17.664], [6.308, 10.325, 18.135], [1.075, 9.545, 17.579], [6.179, 6.766, 21.865], [9.678, 4.238, 22.066], [10.339, 3.764, 15.545], [1.645, 3.795, 14.597], [5.071, 7.912, 15.883], [10.007, 6.929, 16.465], [7.928, 5.353, 22.347], [7.923, 3.915, 23.878], [9.43, 5.694, 18.061], [0.928, 5.355, 22.353], [8.106, 4.144, 18.505], [4.324, 0.314, 20.251], [2.636, 8.474, 17.069], [0.968, 4.462, 18.42], [2.792, 1.444, 19.584], [0.647, 2.985, 17.089], [6.331, 5.152, 18.299], [2.674, 1.519, 21.868], [2.676, 9.491, 22.066], [9.559, 1.39, 19.718], [2.436, 0.571, 17.852], [4.838, 2.32, 18.674], [0.925, 0.105, 22.353], [6.179, 1.515, 21.867], [6.274, 6.72, 19.749], [2.674, 6.769, 21.869], [8.007, 7.753, 16.381], [4.427, 5.354, 22.349], [2.552, 1.571, 13.447], [4.429, 6.72, 23.823], [1.015, 5.616, 16.686], [9.676, 9.49, 22.061], [4.428, 3.913, 23.876], [10.581, 8.026, 18.44], [6.178, 9.487, 22.061], [6.146, 1.055, 19.69], [7.981, 0.169, 20.255], [8.04, 5.501, 20.238], [0.927, 1.473, 23.828], [7.585, 2.432, 19.307], [9.629, 6.853, 19.793], [2.677, 2.767, 23.453], [0.946, 0.604, 20.121], [7.926, 9.164, 23.878], [0.924, 9.165, 23.879], [5.92, 5.38, 14.829], [0.723, 5.63, 20.11], [4.43, 4.339, 18.641], [2.676, 8.018, 23.454], [4.428, 9.162, 23.877], [0.928, 3.915, 23.88], [4.637, 5.389, 20.241], [7.928, 1.472, 23.827], [3.645, 5.625, 17.397], [4.426, 1.471, 23.822], [2.677, 4.24, 22.064], [9.677, 1.518, 21.871], [6.178, 8.016, 23.45], [9.676, 8.016, 23.451], [2.564, 3.459, 19.161], [7.786, 0.217, 15.966], [6.578, 7.024, 15.31], [9.097, 5.714, 12.531], [9.654, 0.107, 18.083], [9.584, 5.666, 14.95], [9.487, 10.192, 14.013], [8.38, 3.46, 16.647], [4.087, 7.454, 17.434], [4.672, 0.233, 16.201], [7.828, 2.042, 15.554], [5.826, 3.838, 13.873], [4.948, 7.721, 12.019], [6.165, 2.331, 14.85], [6.662, 9.685, 12.199], [9.38, 2.337, 14.492], [3.118, 6.168, 14.721], [3.127, 9.541, 12.762]]}, "run_times": ["melt and quench of 2 cells with the learned potential PET-MAD, 64 runs (162 atoms): 2,363 to 5,085 s each on 4 vCPUs (AMD EPYC, Intel Xeon).", "r²SCAN relaxation, 128 runs (162 atoms): 105 to 721 s each on 16 vCPUs (AMD EPYC, Intel Xeon).", "HSE06 single point, 4 runs (162 atoms): 420 to 1,134 s each on 16 vCPUs (AMD EPYC, Intel Xeon)."]}